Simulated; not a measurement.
{"formula": "CaH4P2O8", "space_group": "P-1", "property": "effective masses", "method": {"name": "r²SCAN without spin–orbit coupling or phonons, as the bare bands' conductivity masses, averaged over each edge's carriers at 300 K", "program": "The DFT code and BoltzTraP2 26.3.1", "known_error": "We have no test on bands as narrow as its holes', whose masses depend strongly on the functional, and whose real carriers often hop as small polarons, while in our tests the electrons' masses of 12 semiconductors were 8% off HSE06's."}, "notes": ["A carrier's mass is the harmonic mean over directions.", "The distance to the next band is the least at one k-point, among the states within 0.1 eV of the edge.", "A density-of-states mass gives the effective density of states at 300 K, and can lie under the conductivity mass where a band isn't parabolic.", "Values are capped at 50 mₑ. A heavier mass is only rough, and the interpolation's noise can make it far too light.", "Coordinates of k are in the reciprocal axes of the conventional cell.", "The remaining notes are on the crystal's structure and ground state.", "The gap in r²SCAN is typically 20 to 30% too narrow, by our tests."], "caution": "The crystal's structure or ground state is in some doubt; see the notes after the results.", "structure": {"cell": {"a": 5.539, "b": 8.034, "c": 8.008, "alpha": 102.4, "beta": 105.17, "gamma": 100.3}, "sites": [["Ca", "2i", 0.1976, 0.8483, 0.4728], ["H", "1a", 0, 0, 0], ["H", "1e", 0.5, 0.5, 0], ["H", "2i", 0.0979, 0.6847, 0.7991], ["H", "2i", 0.1406, 0.5342, 0.1856], ["H", "2i", 0.4564, 0.1625, 0.0477], ["P", "2i", 0.2261, 0.2057, 0.2842], ["P", "2i", 0.4298, 0.7418, 0.1597], ["O", "2i", 0.0718, 0.0809, 0.36], ["O", "2i", 0.0822, 0.3651, 0.2798], ["O", "2i", 0.1921, 0.1157, 0.0848], ["O", "2i", 0.151, 0.6515, 0.1627], ["O", "2i", 0.4128, 0.3945, 0.8518], ["O", "2i", 0.3758, 0.7966, 0.9789], ["O", "2i", 0.5051, 0.2833, 0.3886], ["O", "2i", 0.4712, 0.1013, 0.6792]], "relaxed_in": "r²SCAN", "starting_structure": "a calculated one from the Materials Project"}, "values": {"electron_mass_mₑ": 0.55, "electron_masses_by_direction_mₑ": {"at 13° from [111]": 0.52, "at 4° from a": 0.56, "at 10° from [01−1]": 0.58}, "electron_density_of_states_mass_mₑ": 0.55, "effective_density_of_conduction_states_at_300_K_per_cm3": 1e+19, "conduction_bottom_at": "Γ", "distance_to_the_next_conduction_band_eV": 1.62, "hole_mass_mₑ": 33, "hole_masses_by_direction_mₑ": {"at 3° from [10−1]": 19, "at 25° from [101]": 28, "at 2° from the normal to the ac plane": "over 50"}, "hole_density_of_states_mass_mₑ": 20, "effective_density_of_valence_states_at_300_K_per_cm3": 2.3e+21, "valence_top_at": "zone-boundary point k = (0, 0.5, 0)", "distance_to_the_next_valence_band_eV": 0.21}, "ground_state": {"method": "r²SCAN", "program": "dft", "energy_above_hull_meV_per_atom": 63, "magnetic_order": "none"}, "notes_on_the_results": {"notes": ["The valence band comes within 0.02 eV of its top at Γ too.", "Holes, whose edge lies at the zone-boundary point k = (0, 0.5, 0): 19.1 mₑ at 3° from [10−1], 28.1 at 25° from [101] and 460 at 2° from the normal to the ac plane, with a harmonic mean of 33.3. Their band comes within 0.02 eV of that edge at Γ, where the gap counts as direct. Their density-of-states mass, with all bands and valleys, is 20.2 mₑ. At the edge's own wavevector, the next band lies 0.37 eV lower. Among the states within 0.1 eV of the edge, that vertical distance falls to about 0.21 eV.", "The remaining notes are on the crystal's structure and ground state.", "The crystal's relaxation moved far from the starting structure.", "The crystal lies 63 meV per atom above another structure of this formula, one from the Materials Project in space group P-1 too but with its atoms arranged differently."]}, "run_times": {"this_property": ["r²SCAN single point with band energies, 6 runs (30 atoms, 36 k-points): from 7 s (bands at 1 k-point) to 22 s (bands at 320 k-points) on 16 vCPUs (AMD EPYC), summing to 95 s.", "BoltzTraP2, band interpolation and Boltzmann transport (30 atoms, 5 bands, 417 irreducible k-points): 8 s on 4 vCPUs (AMD EPYC).", "Together these used 26 vCPU-minutes."]}}